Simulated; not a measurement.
{"formula": "TiV2Sn", "space_group": "Ama2", "property": "altermagnetism and spin splitting", "method": {"name": "r²SCAN", "program": "dft", "known_error": "Its classing of a given order agreed with a second analysis for all 137 antiferromagnets in our tests, so it is as sure as the calculated order and structure."}, "notes": ["In the calculated order, spins are opposed in all of the V1–V1 pairs at 2.54 Å and in half of the V1–V2 pairs at 3.10 Å. An element's sites are numbered as they come in the structure. The real crystal's pattern can be another.", "The values leave out spin–orbit coupling.", "The remaining notes are on the crystal's structure and ground state.", "r²SCAN can give a metal moments that are too large, or that the real one lacks, and can choose the wrong order.", "r²SCAN's large moments on V made several metals' volumes over 5% too large in our tests."], "caution": "The crystal's structure or ground state is in some doubt; see the notes after the results.", "values": {"is_altermagnet": false, "largest_spin_moment_within_a_sphere_μB": 1.65, "best_other_order_less_best_altermagnet_meV_per_magnetic_atom": -35}, "structure": {"cell": {"a": 5.075, "b": 7.208, "c": 7.24}, "sites": [["Ti", "4b", 0.25, 0.125, 0], ["V", "4a", 0, 0, 0.3684], ["V", "4b", 0.25, 0.375, 0.2521], ["Sn", "4b", 0.25, 0.2445, 0.6225]], "relaxed_in": "r²SCAN", "starting_structure": "a calculated one from the Open Quantum Materials Database"}, "ground_state": {"method": "r²SCAN", "program": "dft", "energy_above_hull_meV_per_atom": 121, "magnetic_order": "antiferromagnetic"}, "notes_on_the_results": {"notes": ["It isn't an altermagnet, since a translation takes one spin's atoms to the other's, which makes the two spins' bands the same at every k-point. Of the orders that were searched, the best altermagnet lies 35 meV per V higher. That compares the best order of each sort on the structure and k-points of the search's rougher runs, and so leaves out what each gains by relaxing.", "The remaining notes are on the crystal's structure and ground state.", "The crystal lies 121 meV per atom above another structure of this formula, one from our own calculations in space group Fm-3m.", "In its magnetic order, a distortion strains the crystal by up to 1.9% and shifts atoms by up to 0.06 Å, which is averaged out in the structure that is given."]}}